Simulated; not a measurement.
{"formula": "Cu2PtO4", "space_group": "C2/m", "property": "orbital make-up of the electronic states", "method": {"name": "r²SCAN+U (U = 3 eV on Cu), with Löwdin's projections of the states", "program": "our DFT code", "known_error": "In our tests on eleven compounds of Cr to Ni, VASP's U, which acts on other orbitals than our DFT code's, gave the d states 1 to 9 points more of the valence edge, in one made the lowest empty state another band's, and moved the d states' centre up by up to 0.4 eV and the anion's p down by up to 0.6 in the five where those were compared, while another choice of orbitals often changes a share by 10 to 60% of itself."}, "notes": ["Our DFT code projects the states on free atoms' orbitals, made orthogonal by Löwdin's method, and our own script averages over energy, so counts and shares are approximate.", "A shell's centre is the mean energy of the middle 80% of its filled states, over all its element's atoms, and its marks are the means around their 10% and 90% points. Its count includes its share of the bonds, so a formally empty shell has one too.", "What a shell has below the lowest energy that is counted, as in the 2s bands of N, O and F, is left out, so its count can be short.", "Energies are from the valence-band top, and states are counted down to −12 eV. A shell may have gaps between its marks, so its centre is a mean and needn't be a level. Weight in a distant band can pull a mark far out, and the centre too.", "The U lowers the filled states of the shell that it acts on and raises the empty ones, so these figures depend on its size.", "The shares of the highest filled and the lowest empty state are means over any states that are degenerate with them. Those within 0.3 eV can differ, since a flatter band nearby can outweigh that state.", "The rest of the states lies in shells that aren't named, such as most elements' outer s, or in no orbital, as between the atoms. Most metals' empty p shells aren't projected on, so their neighbours' counts and shares take in part of that weight.", "These states are calculated without spin–orbit coupling, which would split Pt 5d.", "The remaining notes are on the crystal's structure and ground state.", "In our tests on ten oxides and oxychlorides of divalent Cu, the gap in r²SCAN with a U missed measured ones by 0.4 eV on average, and was from 1.0 too narrow to 0.4 too wide.", "r²SCAN+U can choose the wrong magnetic order, or give one to a crystal that really has none.", "Where Cu is beyond divalent, the gap and the moments can be false: r²SCAN with a U gave both to LaCuO₃, whose films are paramagnetic metals (Wang et al., arXiv:2504.07369, 2025)."], "caution": "The crystal's structure or ground state is in some doubt; see the notes after the results.", "values": {"filled_shells": {"Cu 3d": {"electrons_per_atom": 9.2, "centre_eV": -4.13, "lower_mark_eV": -6.5, "upper_mark_eV": -2.1}, "Pt 5d": {"electrons_per_atom": 7.6, "centre_eV": -4.31, "lower_mark_eV": -7.6, "upper_mark_eV": -1.1}, "O 2p": {"electrons_per_atom": 5.0, "centre_eV": -4.39, "lower_mark_eV": -7.4, "upper_mark_eV": -1.3}}, "shares_within_0.3_eV_of_the_valence_band_top_percent": {"O 2p": 59, "Cu 3d": 27, "Pt 5d": 12, "the rest": 2}, "shares_within_0.3_eV_of_the_conduction_band_bottom_percent": {"Cu 3d": 55, "O 2p": 24, "Pt 5d": 10, "the rest": 11}, "shares_of_the_highest_filled_state_percent": {"O 2p": 61, "Cu 3d": 26, "Pt 5d": 11, "the rest": 1}, "shares_of_the_lowest_empty_state_percent": {"Cu 3d": 58, "O 2p": 19, "Pt 5d": 10, "the rest": 13}}, "structure": {"cell": {"a": 10.623, "b": 3.242, "c": 4.863, "beta": 112.32}, "sites": [["Cu", "4i", 0.3066, 0, 0.3341], ["Pt", "2a", 0, 0, 0], ["O", "4i", 0.1423, 0, 0.4136], ["O", "4i", 0.4017, 0, 0.0793]], "relaxed_in": "r²SCAN+U (U = 3 eV on Cu)", "starting_structure": "a calculated one from the Alexandria database"}, "ground_state": {"method": "r²SCAN+U", "program": "our DFT code", "energy_above_hull_meV_per_atom": 103, "magnetic_order": "antiferromagnetic"}, "notes_on_the_results": {"notes": ["The remaining notes are on the crystal's structure and ground state.", "The electrons with a U may settle in several states, and this is the lowest that a search found in this cell."]}, "run_times": {"this_property": ["Our DFT code, r²SCAN+U single point with density of states (14 atoms, 162 k-points, 1,224-point k-mesh for the density of states, spin-polarised): 2.0 min on 16 vCPUs (Intel Xeon)."]}}